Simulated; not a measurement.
{"material": "amorphous SiO₂/largely crystalline HfO₂ with an oxide layer of 50% Dy and 50% Ta", "family": "dipole layers between amorphous silica and largely crystalline hafnia", "design": {"dopant": "Ta", "codopant": "Dy", "share": 50}, "added_cations_1e14_per_cm2": {"Dy": 3.63, "Ta": 3.63}, "method": "Learned potentials made this structure. NEP89 quenched the two films, and PET-MAD relaxed them, and then, with every mass set to 25 u, melted the middle of the stack at 5000 K, held it at 3200 K for 4.5 ps, cooled it to 1400 K in 9 ps and then to 100 K, and relaxed it. r²SCAN in our DFT code at 500 eV (PAW, Γ point, dipole correction) then relaxed it for up to 12 steps, towards 0.12 eV/Å. Atoms tagged 0 stayed where the potentials put them, and those tagged 2 moved as one body. The undoped stacks' and crystalline oxides' values were calculated beforehand in our DFT code, with the same PAW files. A threshold shift is the vacuum step of a blank, which is the same stack with a layer of HfO₂, less this stack's. The learned potential is poor for open 4f shells, so it melted Y in place of Dy, and only the DFT relaxation tells the two apart. There Dy is trivalent, with its 4f electrons held in the core, so their levels are left out of the gap.", "check_against_measurements": "This method missed its check: for six elements, differences between mean shifts were 0.32 V off, where 0.25 was allowed and predicting no change gives 0.44. That supports a large change's direction, and not its size. The other quantities are unchecked. Measured with Dy alone, in other stacks: about −0.25 V from a 1 nm cap, of which an unknown share reached the interface (Van Elshocht et al., Journal of Vacuum Science and Technology B 27, 209, 2009).", "limits": "There is no silicon channel, gate metal or fixed charge, and the layer was put at the interface by hand. The potentials have no explicit long-range electrostatics. PET-MAD's energies favour large dipoles more than r²SCAN's do, so it probably exaggerates differences between layers. The slab's free faces can set its gap. The melt's height is fixed by an assumed volume for each oxide, which the added thickness mostly repeats.", "note": "This is one small glass. Its step scatters from glass to glass by 0.6 to 1.2 V, depending on the layer, so only the mean of many is a prediction. A state's shares are as our DFT code divides it among the atoms, and another division would give other shares.", "caution": "Some of these results are doubtful; see the notes after them.", "zero_of_the_shifts": "The blank only adds HfO₂ to HfO₂, which should shift nothing, yet its vacuum step lies 0.26 ± 0.05 V from that of the stack with no layer, for an unknown cause. So the zero of these shifts is unsure by about that much, and those from the blank were mostly more negative than the measured ones. This layer's mean shift is negative from the blank and positive from the stack with no layer, so the calculation doesn't show which way it moves a threshold.", "threshold_shift_of_all_cells_V": {"mean": -0.116, "standard_error": 0.074, "cells": 128, "mean_from_the_stack_with_no_layer": 0.149}, "r2SCAN": {"vacuum_step_hafnia_less_silica_eV": -2.293, "slab_gap_eV": 3.259, "highest_filled_state_shares": {"O": 0.96, "Si": 0.04, "Hf": 0.0, "Dy": 0.0, "Ta": 0.0}, "lowest_empty_state_shares": {"O": 0.39, "Si": 0.0, "Hf": 0.61, "Dy": 0.0, "Ta": 0.0}, "threshold_shift_V": 0.591, "largest_force_left_eV_per_angstrom": 0.708, "dopants": {"Dy": {"effective_coordination_number": 5.44, "oxygen_bond_angstrom": 2.286, "share_of_its_oxygens_on_Si": 0.22, "share_of_its_oxygens_on_Hf": 0.61}, "Ta": {"effective_coordination_number": 4.46, "oxygen_bond_angstrom": 1.893, "share_of_its_oxygens_on_Si": 0.29, "share_of_its_oxygens_on_Hf": 0.47}}, "Si_O_Si_bridges": 45, "oxygens_on_one_Si": 7, "O_O_bonds": 0}, "structure_from_the_learned_potentials": {"cell_angstrom": [10.5, 10.5, 29.0], "elements": "O O O O O Si Si Si Si O Si Si O O O O O O O O Si Si O O Si Si O O O O Si O O Si Si O O Si O O Si Si Si Si O Si O O O O O O Si Si O O O Si O O O O O Si O O O O O Si O O Hf O Hf Hf Hf Hf O O O O O O O O O O O Hf O O O O O O O O O O O O O O Hf Hf Hf O O O O O Hf Hf Hf O O O O O Hf Hf Hf Hf Hf Hf O Hf O Hf Hf O O O O O Hf Hf O O Hf O O O O O Dy O Ta Ta Dy O O O Ta Dy Ta O O O O O Dy O O O O O", "tags": "011010011110010011100101011000111100001111111011100001110000000000111001221111211121211221222121121212211212212121211212122122221122111121222112111111111111111111111111", "positions_angstrom": [[1.5, 6.109, 8.392], [1.461, 2.402, 12.012], [8.92, 9.998, 11.886], [9.453, 1.032, 5.066], [6.677, 0.004, 10.516], [4.208, 8.184, 6.071], [9.647, 2.476, 5.86], [8.945, 8.503, 12.488], [1.16, 8.387, 11.318], [4.161, 9.252, 10.656], [7.227, 4.322, 9.386], [3.072, 6.487, 8.259], [7.533, 4.379, 7.762], [9.692, 4.889, 12.174], [8.498, 3.562, 5.447], [2.8, 2.696, 7.385], [2.067, 1.691, 9.576], [0.861, 4.045, 10.226], [5.193, 7.072, 11.873], [9.347, 2.106, 7.424], [7.524, 4.675, 6.175], [9.909, 4.706, 10.551], [7.769, 8.031, 7.504], [3.52, 3.549, 10.817], [6.704, 9.218, 7.534], [0.237, 7.02, 8.766], [7.776, 7.647, 11.78], [3.265, 4.152, 5.3], [8.193, 6.123, 5.791], [9.105, 8.671, 5.264], [2.013, 2.963, 10.571], [5.546, 2.883, 12.529], [9.094, 0.677, 9.594], [6.907, 2.088, 13.018], [9.963, 10.041, 5.577], [0.976, 9.902, 5.058], [5.645, 8.907, 6.349], [2.952, 1.328, 8.249], [4.604, 1.168, 10.879], [3.021, 1.286, 14.124], [6.709, 6.432, 11.59], [3.955, 7.689, 10.946], [8.118, 0.503, 10.886], [4.944, 2.718, 10.96], [9.813, 6.123, 9.754], [2.338, 2.895, 5.828], [7.933, 1.869, 11.766], [3.783, 6.691, 9.694], [6.85, 5.749, 10.123], [3.351, 7.867, 7.424], [0.69, 3.065, 5.696], [9.98, 10.101, 7.199], [4.397, 5.188, 5.938], [5.138, 10.355, 9.839], [5.766, 9.142, 8.826], [6.925, 5.466, 12.871], [5.934, 4.643, 5.735], [2.359, 10.478, 5.673], [3.961, 5.355, 7.507], [3.424, 9.337, 5.251], [2.252, 0.192, 7.305], [2.692, 1.472, 5.078], [4.458, 0.77, 8.513], [8.807, 7.499, 6.397], [10.143, 7.243, 7.26], [4.354, 6.725, 5.324], [0.759, 8.27, 9.719], [8.658, 3.841, 10.004], [6.031, 3.305, 9.87], [9.003, 0.622, 7.981], [7.481, 0.161, 7.551], [2.501, 7.562, 11.712], [3.879, 4.973, 23.514], [5.029, 3.222, 23.938], [7.883, 8.358, 19.676], [5.657, 3.238, 18.198], [10.443, 6.626, 18.394], [0.053, 10.418, 17.679], [10.279, 3.232, 23.942], [1.387, 10.261, 20.353], [4.337, 4.555, 18.984], [1.281, 1.497, 18.226], [2.587, 3.23, 23.889], [9.588, 1.541, 16.798], [5.349, 4.974, 22.125], [9.088, 10.225, 19.264], [9.581, 4.618, 18.587], [5.348, 8.475, 22.122], [10.275, 10.231, 23.937], [5.318, 10.422, 18.472], [7.834, 10.229, 23.888], [7.876, 8.479, 21.931], [5.35, 1.477, 22.12], [6.757, 7.964, 15.77], [2.584, 10.227, 23.885], [10.415, 6.817, 16.35], [8.476, 7.465, 17.896], [2.628, 1.482, 21.93], [1.625, 5.352, 18.0], [2.626, 8.481, 21.925], [9.173, 9.514, 16.453], [5.026, 10.226, 23.935], [5.024, 6.724, 23.937], [6.095, 8.515, 18.528], [5.278, 6.565, 18.496], [1.214, 10.232, 22.412], [2.534, 1.379, 19.778], [7.877, 4.978, 21.933], [10.275, 6.728, 23.938], [9.183, 6.819, 20.103], [7.832, 6.732, 23.888], [6.801, 1.398, 18.188], [6.468, 3.226, 22.413], [7.924, 1.249, 19.824], [1.218, 3.232, 22.414], [3.715, 10.004, 19.542], [6.655, 6.688, 20.245], [7.879, 1.481, 21.932], [6.668, 10.291, 20.28], [7.836, 3.229, 23.89], [2.607, 5.092, 19.792], [3.877, 8.475, 23.511], [9.127, 8.478, 23.516], [8.044, 5.1, 19.784], [6.464, 6.725, 22.413], [9.13, 4.978, 23.517], [2.583, 6.73, 23.881], [3.882, 1.475, 23.513], [8.124, 5.968, 15.024], [3.834, 3.057, 14.941], [6.465, 10.227, 22.412], [0.098, 8.481, 22.126], [1.777, 3.258, 20.262], [7.118, 3.196, 20.132], [1.308, 6.675, 20.258], [3.954, 4.93, 14.376], [9.131, 1.481, 23.517], [2.359, 8.468, 19.719], [0.1, 1.484, 22.126], [2.628, 4.976, 21.928], [1.212, 6.73, 22.41], [1.51, 9.969, 16.21], [4.57, 10.345, 16.626], [0.098, 4.98, 22.124], [3.789, 6.889, 19.809], [3.472, 7.859, 14.886], [5.6, 6.486, 14.61], [1.468, 9.91, 11.862], [3.173, 9.177, 16.176], [1.557, 0.88, 13.038], [2.609, 5.886, 15.978], [0.047, 0.926, 14.002], [4.367, 1.838, 18.991], [2.312, 3.607, 16.004], [8.817, 4.647, 13.867], [8.648, 0.529, 14.977], [8.598, 7.715, 15.924], [7.803, 3.07, 14.022], [6.736, 5.031, 18.24], [6.745, 0.807, 13.945], [0.671, 8.548, 18.523], [4.685, 6.121, 16.659], [0.332, 3.336, 17.052], [3.085, 8.08, 17.648], [10.399, 7.841, 12.176], [8.832, 8.664, 14.1], [10.132, 4.125, 15.012], [5.214, 2.994, 16.317]]}, "structure_after_r2SCAN": {"cell_angstrom": [10.5, 10.5, 29.0], "elements": "O O O O O Si Si Si Si O Si Si O O O O O O O O Si Si O O Si Si O O O O Si O O Si Si O O Si O O Si Si Si Si O Si O O O O O O Si Si O O O Si O O O O O Si O O O O O Si O O Hf O Hf Hf Hf Hf O O O O O O O O O O O Hf O O O O O O O O O O O O O O Hf Hf Hf O O O O O Hf Hf Hf O O O O O Hf Hf Hf Hf Hf Hf O Hf O Hf Hf O O O O O Hf Hf O O Hf O O O O O Dy O Ta Ta Dy O O O Ta Dy Ta O O O O O Dy O O O O O", "tags": "011010011110010011100101011000111100001111111011100001110000000000111001221111211121211221222121121212211212212121211212122122221122111121222112111111111111111111111111", "positions_angstrom": [[1.5, 6.109, 8.392], [1.391, 2.243, 12.075], [8.952, 9.971, 11.693], [9.453, 1.032, 5.066], [6.676, 0.051, 10.444], [4.208, 8.184, 6.071], [9.647, 2.476, 5.86], [8.862, 8.505, 12.333], [1.052, 8.368, 11.33], [4.112, 9.266, 10.609], [7.188, 4.3, 9.35], [3.072, 6.487, 8.259], [7.533, 4.379, 7.762], [9.867, 4.726, 12.046], [8.498, 3.562, 5.447], [2.8, 2.696, 7.385], [2.074, 1.572, 9.597], [0.85, 3.863, 10.112], [5.175, 7.093, 11.77], [9.347, 2.106, 7.424], [7.524, 4.675, 6.175], [9.936, 4.59, 10.42], [7.769, 8.031, 7.504], [3.442, 3.453, 10.896], [6.704, 9.218, 7.534], [0.226, 7.004, 8.755], [7.716, 7.652, 11.592], [3.265, 4.152, 5.3], [8.193, 6.123, 5.791], [9.105, 8.671, 5.264], [1.958, 2.802, 10.624], [5.466, 2.806, 12.548], [9.106, 0.769, 9.573], [6.883, 2.04, 13.004], [9.963, 10.041, 5.577], [0.976, 9.902, 5.058], [5.645, 8.907, 6.349], [2.952, 1.328, 8.249], [4.608, 1.133, 10.871], [2.971, 1.04, 14.006], [6.687, 6.414, 11.423], [3.894, 7.715, 10.897], [8.112, 0.544, 10.829], [4.902, 2.681, 10.941], [9.828, 6.034, 9.697], [2.338, 2.895, 5.828], [7.907, 1.889, 11.747], [3.762, 6.668, 9.695], [6.797, 5.774, 9.948], [3.351, 7.867, 7.424], [0.69, 3.065, 5.696], [9.98, 10.101, 7.199], [4.397, 5.188, 5.938], [5.128, 10.351, 9.808], [5.764, 9.12, 8.828], [6.865, 5.389, 12.648], [5.934, 4.643, 5.735], [2.359, 10.478, 5.673], [3.961, 5.355, 7.507], [3.424, 9.337, 5.251], [2.252, 0.192, 7.305], [2.692, 1.472, 5.078], [4.458, 0.77, 8.513], [8.807, 7.499, 6.397], [10.143, 7.243, 7.26], [4.354, 6.725, 5.324], [0.675, 8.271, 9.726], [8.599, 3.801, 9.985], [5.98, 3.312, 9.882], [9.003, 0.622, 7.981], [7.481, 0.161, 7.551], [2.436, 7.587, 11.656], [4.009, 4.956, 22.721], [5.159, 3.205, 23.145], [8.03, 8.387, 19.041], [5.847, 3.216, 17.465], [10.621, 6.543, 17.898], [0.339, 10.267, 17.372], [10.408, 3.215, 23.149], [1.47, 10.304, 19.454], [4.623, 4.514, 18.32], [1.735, 1.312, 17.344], [2.716, 3.213, 23.096], [9.627, 1.579, 17.306], [5.479, 4.957, 21.332], [9.29, 10.011, 18.87], [9.788, 4.6, 18.031], [5.478, 8.458, 21.329], [10.405, 10.214, 23.144], [5.418, 10.352, 17.794], [7.963, 10.212, 23.095], [8.005, 8.462, 21.138], [5.48, 1.46, 21.326], [6.809, 7.407, 15.593], [2.714, 10.21, 23.092], [10.59, 6.856, 15.829], [8.642, 7.255, 17.432], [2.758, 1.465, 21.137], [1.775, 5.296, 17.336], [2.756, 8.464, 21.132], [9.228, 9.507, 16.242], [5.156, 10.209, 23.142], [5.153, 6.707, 23.144], [6.283, 8.527, 17.845], [5.547, 6.6, 17.556], [1.344, 10.215, 21.619], [2.793, 1.373, 19.03], [8.007, 4.961, 21.14], [10.404, 6.711, 23.145], [9.36, 6.772, 19.575], [7.962, 6.715, 23.095], [6.964, 1.258, 17.225], [6.597, 3.209, 21.62], [8.22, 1.258, 18.871], [1.347, 3.215, 21.621], [3.957, 10.075, 19.13], [6.76, 6.638, 19.491], [8.008, 1.464, 21.138], [6.836, 10.333, 19.473], [7.966, 3.212, 23.096], [2.892, 5.096, 19.031], [4.006, 8.458, 22.718], [9.257, 8.462, 22.723], [8.143, 5.13, 19.017], [6.593, 6.708, 21.62], [9.26, 4.961, 22.724], [2.712, 6.714, 23.088], [4.012, 1.458, 22.72], [8.617, 6.072, 14.41], [3.84, 3.097, 14.284], [6.595, 10.21, 21.619], [0.228, 8.464, 21.333], [1.916, 3.246, 19.379], [7.284, 3.148, 19.257], [1.556, 6.65, 19.533], [3.768, 4.981, 13.705], [9.26, 1.464, 22.724], [2.671, 8.468, 18.961], [0.23, 1.467, 21.333], [2.758, 4.959, 21.135], [1.342, 6.713, 21.616], [1.441, 9.878, 15.461], [4.766, 10.565, 15.911], [0.228, 4.963, 21.331], [4.004, 6.899, 18.892], [3.616, 8.03, 14.294], [5.343, 6.522, 14.109], [1.237, 9.862, 12.008], [3.285, 9.519, 15.359], [1.26, 0.782, 13.234], [2.339, 5.886, 15.217], [-0.241, 1.153, 14.218], [4.623, 1.832, 18.326], [2.322, 3.612, 15.374], [8.942, 4.464, 13.663], [8.333, 0.732, 15.241], [8.732, 7.656, 15.516], [7.712, 3.021, 14.047], [6.92, 5.016, 17.359], [6.72, 0.71, 13.841], [0.948, 8.422, 17.86], [4.352, 6.118, 16.054], [0.662, 3.251, 16.822], [3.399, 8.632, 16.996], [10.301, 7.742, 12.156], [8.621, 8.779, 13.905], [10.164, 3.919, 14.886], [5.228, 3.134, 15.606]]}, "notes_on_the_results": {"known_limit": "Where our DFT code holds a lanthanide's 4f shell in the core, it uses pslibrary's PAW files with an added f projector. That projector was set by agreement with VASP, so a repeat in VASP isn't wholly independent. "}, "run_times": ["melt and quench of 2 cells with the learned potential PET-MAD, 64 runs (168 atoms): 2,017 to 6,355 s each on 4 vCPUs (AMD EPYC, Intel Xeon).", "r²SCAN relaxation in our DFT code, 128 runs (168 atoms): 111 to 1,017 s each on 16 vCPUs (AMD EPYC, Intel Xeon).", "HSE06 single point in our DFT code, 4 runs (168 atoms): 610 to 1,222 s each on 16 vCPUs (AMD EPYC, Intel Xeon)."]}